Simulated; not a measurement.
{"formula": "Ca12Bi4PN3", "space_group": "Im-3m", "property": "effective masses", "method": {"name": "r²SCAN+rVV10 without spin–orbit coupling or phonons, as the bare bands' conductivity masses, averaged over each edge's carriers at 300 K", "program": "The DFT code and BoltzTraP2 26.3.1"}, "notes": ["The distance to the next band is the least at one k-point, among the states within 0.1 eV of the edge.", "Spin–orbit coupling on its heavy atoms can change the masses markedly.", "Spin–orbit coupling splits a degenerate valence top, and in our tests on nine cubic crystals made the holes' density-of-states mass 1.8 times lighter.", "The calculated cell is nearly 4 copies of a smaller one. That folds the bands, so the next band can be the same one, brought from another wavevector.", "The remaining notes are on the crystal's structure and ground state.", "The ground state's two gaps alone don't show whether spin–orbit coupling has inverted the bands.", "Without spin–orbit coupling, the gap in r²SCAN+rVV10 of a compound of Pb, Bi or Po can be far wider than the real one, as it is in PbTe and Bi₂Te₃.", "With spin–orbit coupling a gap in r²SCAN+rVV10 is usually too narrow, unless the bands are inverted, so it needn't be nearer the real one than the gap without."], "caution": "Some of these results are doubtful; see the notes after them.", "structure": {"cell": {"a": 9.985}, "sites": [["Ca", "12d", 0.25, 0, 0.5], ["Ca", "12e", 0.2666, 0, 0], ["Bi", "8c", 0.25, 0.25, 0.25], ["P", "2a", 0, 0, 0], ["N", "6b", 0, 0.5, 0.5]], "relaxed_in": "r²SCAN+rVV10", "starting_structure": "a calculated one from the Alexandria database"}, "values": {"electron_mass_mₑ": 0.3, "electron_density_of_states_mass_mₑ": 0.54, "effective_density_of_conduction_states_at_300_K_per_cm3": 9.9e+18, "distance_to_the_next_conduction_band_eV": 0.0, "hole_mass_mₑ": 0.26, "hole_density_of_states_mass_mₑ": 0.49, "effective_density_of_valence_states_at_300_K_per_cm3": 8.5e+18, "distance_to_the_next_valence_band_eV": 0.0}, "ground_state": {"method": "r²SCAN+rVV10", "program": "dft", "energy_above_hull_meV_per_atom": 30, "magnetic_order": "none"}, "notes_on_the_results": {"notes": ["Two bands meet at the conduction bottom.", "Three bands meet at the valence top.", "Spin–orbit coupling may invert these bands, which would make these masses false."], "on_the_method": {"known_error": "Spin–orbit coupling takes much of this crystal's gap, so these masses can be far off, which our tests don't cover."}}, "run_times": {"this_property": ["r²SCAN+rVV10 single point with band energies, 6 runs (20 atoms, 4×4×4 k-mesh): from 9 s (bands at 10 k-points) to 54 s (bands at 320 k-points) on 16 vCPUs (AMD EPYC), summing to 2.2 min.", "BoltzTraP2, band interpolation and Boltzmann transport (20 atoms, 6 bands, 165 irreducible k-points): 3 s on 4 vCPUs (Intel Xeon).", "Together these used 36 vCPU-minutes."]}}